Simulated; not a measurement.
{"formula": "NaAg2OsBr8", "space_group": "P2/m", "property": "magnetic ground state among collinear orders", "method": {"name": "r²SCAN+rVV10", "program": "dft", "known_error": "On oxides and halides that come out as metals without a U in our tests, it told rightly whether a magnet has a net moment or is an antiferromagnet in 25 of 44, and gave moments to 32 of 38 that have no magnetic order. Its competing phases and elements may have used any of our builds. Put on one zero, their energies agreed within 0.13 meV per atom in nine of ten, but about one magnetic run in fifty ended in another state."}, "notes": ["The moments are spins alone, and a site's is that within a sphere whose radius is about 0.4 of its atom's shortest bond. That holds only a third to three quarters of a 4d or 5d ion's spin.", "A label such as Br1 counts that element's sites, in the structure's order.", "The values with spin–orbit coupling rest on a further run, with no atom moved and the spins started along c. All the others leave it out.", "Without a U, r²SCAN+rVV10 can turn an insulating oxide or halide with moments into a metal.", "The magnetic orders were compared without spin–orbit coupling, which is strong on Os, and can change which is lowest.", "r²SCAN+rVV10 can give a metal moments that are too large, or that the real one lacks, and can choose the wrong order."], "caution": "Some of these results are doubtful; see the notes after them.", "structure": {"cell": {"a": 6.397, "b": 8.073, "c": 6.847, "beta": 112.41}, "sites": [["Na", "1a", 0, 0, 0], ["Ag", "2k", 0, 0.2309, 0.5], ["Os", "1b", 0, 0.5, 0], ["Br", "2m", 0.2704, 0, 0.7485], ["Br", "2n", 0.2163, 0.5, 0.7668], ["Br", "4o", 0.2585, 0.2866, 0.2271]], "relaxed_in": "r²SCAN+rVV10", "starting_structure": "a calculated one from the Alexandria database"}, "values": {"magnetic_order": "antiferromagnetic", "kind_of_order_is_decided_in_this_method": true, "net_moment_μB_per_formula_unit": 0.0, "site_moments_μB": {"Os": [1.32, -1.32], "Br1": [0.06, -0.06], "Br3": [0.06, -0.06]}, "with_spin_orbit": {"sizes_of_spin_moments_μB": {"Os": 1.21}}, "without_it_on_the_same_k_points": {"sizes_of_spin_moments_μB": {"Os": 1.32}}, "list_of_orders": [{"order": "the ground state's order (spins opposed in none of the Os–Os pairs at 6.39 Å, all at 6.83 Å and none at 8.08 Å)", "energy_meV_per_magnetic_atom": -21}, {"order": "spins opposed in all of the Os–Os pairs at 6.39 Å, none at 6.83 Å and all at 8.08 Å", "energy_meV_per_magnetic_atom": -20}, {"order": "spins opposed in all of the Os–Os pairs at 6.39 Å, all at 6.83 Å and none at 8.08 Å", "energy_meV_per_magnetic_atom": -14.1}, {"order": "spins opposed in all of the Os–Os pairs at 6.39 Å, none at 6.83 Å and none at 8.08 Å", "energy_meV_per_magnetic_atom": -14.0}, {"order": "parallel spins", "energy_meV_per_magnetic_atom": 0}]}, "ground_state": {"method": "r²SCAN+rVV10", "program": "dft", "energy_above_hull_meV_per_atom": 19}, "notes_on_the_results": {"notes": ["By their coarse meshes of k-points, the list's energies can be several meV off.", "Spins are parallel out to 6.40 Å, and opposed in all of the Os–Os pairs at 6.85 Å and in all at 7.38 Å. The spins form alternating (001) layers, 6.3 Å apart. With its spins parallel, the net moment is 2.80 μB per formula unit, which counts the spin outside the spheres too.", "This is the lowest state found from 18 collinear starts. The list's distances and energies, per Os, are from rougher runs with fewer k-points, on the structure relaxed from parallel spins. With the two compared states relaxed and with the full k-points, this state lies 23 meV per Os below parallel spins. The list leaves out further states, from −13.4 up.", "Spin–orbit coupling takes the ground state's density of states at the Fermi level from 0.29 to 0.36 per eV per atom."]}}